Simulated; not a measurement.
{"formula": "CsMnBr3", "space_group": "P6_3/mmc", "property": "infrared spectrum", "method": {"name": "r²SCAN+U+rVV10 (U = 1.7 eV on Mn), from the harmonic vibrations at Γ and the Born charges, with those charges from Berry phases, and with the electronic permittivity in HSE06", "program": "dft", "known_error": "In our tests of r²SCAN on 200 measured infrared and Raman lines of 41 crystals, half of the frequencies were within 1.6% and nine in ten within 7%, soft ones worst, but no intensity was compared with a measurement; none of those tests was on a magnet."}, "notes": ["By symmetry, the optical modes are A1g + E1g + 3E2g, seen in Raman spectra alone; 2A2u + 3E1u, seen in infrared spectra alone; and A2g + 2B1g + B1u + 2B2u + 2E2u, seen in neither.", "Only a few kinds of bond are examined in naming a mode's motion, so it may also stretch others.", "The magnetic order has less symmetry than the atoms, and the modes are averaged over its domains, so any splitting that it causes is left out.", "The lines are at their harmonic, transverse frequencies. Stability away from Γ wasn't calculated. Intensities are areas, averaged over directions and for a mole of the formula as it's written. A relative one has the largest as 100, and is null where symmetry forbids the line. Brackets give the direction of the field that is absorbed. Only the main shares of the kinetic energy are given.", "The remaining notes are on the crystal's structure and ground state.", "In our tests on five chlorides and bromides, the gap in r²SCAN with a U was up to 1.5 eV too narrow.", "r²SCAN+U+rVV10 can choose the wrong magnetic order, or give one to a crystal that really has none."], "caution": "Some of these results are doubtful; see the notes after them.", "values": {"infrared_active_lines": 5, "strongest_line_cm-1": 190, "its_intensity_km_per_mol": 199, "total_intensity_km_per_mol": 469, "highest_polar_longitudinal_frequency_cm-1": 216, "lines": [{"frequency_cm-1": 40, "symmetry": "B1g", "relative_intensity": null, "raman_active": false, "kinetic_energy": "Cs 100%"}, {"frequency_cm-1": 42, "symmetry": "A2g", "relative_intensity": null, "raman_active": false, "kinetic_energy": "Br 100%"}, {"frequency_cm-1": 43, "symmetry": "A2u (∥ c)", "relative_intensity": 8, "raman_active": false, "kinetic_energy": "Cs 69%, Br 25%"}, {"frequency_cm-1": 46, "symmetry": "E2g", "relative_intensity": null, "raman_active": true, "kinetic_energy": "Cs 86%"}, {"frequency_cm-1": 59, "symmetry": "E1u (⊥ c)", "relative_intensity": 23, "raman_active": false, "kinetic_energy": "Cs 67%, Br 27%"}, {"frequency_cm-1": 70, "symmetry": "B1u", "relative_intensity": null, "raman_active": false, "kinetic_energy": "Br 100%"}, {"frequency_cm-1": 76, "symmetry": "E1g", "relative_intensity": null, "raman_active": true, "kinetic_energy": "Br 100%"}, {"frequency_cm-1": 78, "symmetry": "E2u", "relative_intensity": null, "raman_active": false, "kinetic_energy": "Br 52%, Mn 48%"}, {"frequency_cm-1": 85, "symmetry": "E2g", "relative_intensity": null, "raman_active": true, "kinetic_energy": "Br 87%"}, {"frequency_cm-1": 100, "symmetry": "E1u (⊥ c)", "relative_intensity": 7, "raman_active": false, "kinetic_energy": "Br 90%"}, {"frequency_cm-1": 115, "symmetry": "E2g", "relative_intensity": null, "raman_active": true, "kinetic_energy": "Br 100%"}, {"frequency_cm-1": 125, "symmetry": "B2u", "relative_intensity": null, "raman_active": false, "kinetic_energy": "Br 80%, Mn 20%"}, {"frequency_cm-1": 135, "symmetry": "B1g", "relative_intensity": null, "raman_active": false, "kinetic_energy": "Br 100%"}, {"frequency_cm-1": 136, "symmetry": "E2u", "relative_intensity": null, "raman_active": false, "kinetic_energy": "Mn 52%, Br 48%", "motion": "stretches Mn–Br"}, {"frequency_cm-1": 138, "symmetry": "A2u (∥ c)", "relative_intensity": 97, "raman_active": false, "kinetic_energy": "Mn 81%, Br 19%", "motion": "stretches Mn–Br"}, {"frequency_cm-1": 162, "symmetry": "A1g", "relative_intensity": null, "raman_active": true, "kinetic_energy": "Br 100%"}, {"frequency_cm-1": 190, "symmetry": "E1u (⊥ c)", "relative_intensity": 100, "raman_active": false, "kinetic_energy": "Mn 73%, Br 27%", "motion": "stretches Mn–Br"}, {"frequency_cm-1": 224, "symmetry": "B2u", "relative_intensity": null, "raman_active": false, "kinetic_energy": "Mn 80%, Br 20%", "motion": "stretches Mn–Br"}]}, "structure": {"cell": {"a": 7.565, "c": 6.441}, "sites": [["Cs", "2c", "1/3", "2/3", 0.25], ["Mn", "2a", 0, 0, 0], ["Br", "6h", 0.8359, 0.6718, 0.25]], "relaxed_in": "r²SCAN+U+rVV10 (U = 1.7 eV on Mn)", "starting_structure": "a measured one from the Crystallography Open Database"}, "ground_state": {"method": "r²SCAN+U+rVV10", "program": "dft", "energy_above_hull_meV_per_atom": 0, "magnetic_order": "antiferromagnetic"}, "notes_on_the_results": {"notes": ["Those differ slightly, which adds to the error of any difference between the runs, and can by itself fail a check.", "The field's k-mesh was a little too coarse. So HSE06's response is corrected by half of the change that PBEsol+U shows from that mesh to a converged one, since HSE06's electronic permittivity changed by about that share in our tests. Uncorrected, the mean electronic permittivity is 3.20. In our tests HSE06's electronic permittivity was 5% below the measured one in MnO, and 7 to 25% below PBEsol+U's in four oxides.", "The second strongest line, at 138 cm⁻¹, is 97% as strong as the strongest, so a small error could make them change places.", "The Born charges, as means over directions and each element's atoms, are 1.39 for Cs, 2.19 for Mn and −1.19 for Br. A line's dipole needn't follow from the mean Born charges, since their principal values run from −1.44 to −0.80 for Br."]}, "run_times": {"this_property": ["r²SCAN+U+rVV10 finite-difference Γ-point phonons with their ground state (20 atoms, 18 k-points, spin-polarised): 2.4 min on 16 vCPUs (AMD EPYC).", "r²SCAN+U+rVV10 single point with Berry-phase polarisation, 13 runs (20 atoms, 24 k-points, spin-polarised): 10 to 21 s each on 16 vCPUs (AMD EPYC), summing to 3.7 min.", "HSE06 single point (20 atoms, 4 k-points, spin-polarised): 16 s on 16 vCPUs (AMD EPYC).", "HSE06 DFPT permittivity and Born charges with their ground state (20 atoms, 4 k-points, spin-polarised): 24 min on 32 vCPUs (AMD EPYC).", "PBEsol+U single point (20 atoms, 18 k-points, spin-polarised): 16 s on 4 vCPUs (AMD EPYC).", "PBEsol+U single point (20 atoms, 64 k-points, spin-polarised): 12 s on 16 vCPUs (AMD EPYC).", "PBEsol+U single point with band energies, 2 runs (20 atoms, 64 k-points, spin-polarised): 16 s (bands at 15 k-points) and 27 s (bands at 37 k-points) on 16 vCPUs (AMD EPYC).", "PBEsol+U DFPT permittivity and Born charges with their ground state (20 atoms, 4 k-points, spin-polarised): 57 s on 16 vCPUs (AMD EPYC).", "PBEsol+U DFPT permittivity and Born charges with their ground state (20 atoms, 18 k-points, further k-points of its own for the field's response, spin-polarised): 42 s on 16 vCPUs (AMD EPYC).", "Together these used 15 vCPU-hours."]}}